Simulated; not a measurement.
{"formula": "Sr2SnS4", "space_group": "Ama2", "property": "band gap's change with temperature", "method": {"name": "the non-adiabatic theory of Allen, Heine and Cardona, with r²SCAN's electrons and harmonic phonons from displaced atoms in a supercell, and a learned potential's thermal expansion", "program": "VASP 6.6.1, with our DFT code for the Born charges, the electronic permittivity and the expansion's effect on the gap; UPET 0.3.1 for the learned potentials; phonopy 4.13.0 to test the phonons; and our own scripts for the force constants, the longest polar waves, Fröhlich's estimate and the expansion", "known_error": "In our tests on tetrahedral group IV, III–V and II–VI semiconductors, 12 slopes near 300 K were typically 12% off measurement, mostly too gentle, and 15 zero-point shifts 40% off (most against the values in Miglio et al., arXiv:2011.12765), mostly too large in size, but other crystals may err far more: in LiH the method missed nearly all of the gap's measured fall from 0 to 300 K."}, "notes": ["Each shift, and each change of the cell, is from the static crystal, whose atoms are at rest. A band edge's shift is positive upward in energy. The edges' wave vectors are the ground state's, and a real or warm crystal may order its valleys otherwise. Excitons, spin–orbit coupling and the phonons' anharmonicity are left out.", "The thermal expansion is by the quasi-harmonic approximation to first order, in the learned potential PET-OMAD, on a structure that the potential relaxed and DFT didn't. Its strains are put on the cell that is given, and DFT gives their effect on the gap.", "Such potentials' expansions are typically 10 to 20% off measurement, and sometimes far more, and they often err on which axis expands more.", "The phonons were calculated in one supercell, of 56 atoms and with one wave vector for its electrons, and interpolated to a mesh of 8×12×12, with a correction for longer polar waves.", "A broadening of the levels by 20 meV leaves the polar phonons' part of the slope unsure by about 20%, and usually too steep.", "The interpolation has the atoms' dipoles but not their quadrupoles, which overstates the piezoelectric coupling to sound, and can steepen the gap's fall by a few hundredths of a meV/K.", "The vibrations are calculated without rVV10, in the cell that was relaxed with it.", "Fröhlich's binding, αħω, is what the field of the polar phonons alone would give a carrier at its band edge, and is only for comparison. Its mass is the square of the mean of √m over directions and over the edge's bands, a polar phonon's energy from the edge.", "A band edge's k is in the reciprocal vectors of the cell that is given.", "The gap at 300 K is the ground state's gap without spin–orbit coupling plus the shift, so it has that gap's error.", "The remaining notes are on the crystal's structure and ground state.", "The gap in r²SCAN+rVV10 is typically 20 to 30% too narrow, by our tests."], "caution": "Some of these results are doubtful; see the notes after them.", "values": {"slope_at_300_K_meV_per_K": -1.36, "zero_point_shift_meV": -258, "shift_at_300_K_meV": -540, "change_from_0_to_300_K_meV": -282, "band_gap_at_300_K_in_r²SCAN+rVV10_eV": 2.49, "by_vibrations_at_a_fixed_lattice": {"slope_at_300_K_meV_per_K": -1.27, "zero_point_shift_meV": -250, "shift_at_300_K_meV": -510}, "by_thermal_expansion": {"slope_at_300_K_meV_per_K": -0.09, "zero_point_shift_meV": -8, "shift_at_300_K_meV": -29}, "valence_edge_at_a_fixed_lattice": {"at": "a point near k = (0.25, 0, 0)", "slope_at_300_K_meV_per_K": 0.54, "zero_point_shift_meV": 111, "shift_at_300_K_meV": 227}, "conduction_edge_at_a_fixed_lattice": {"at": "Γ", "slope_at_300_K_meV_per_K": -0.73, "zero_point_shift_meV": -139, "shift_at_300_K_meV": -283}, "frohlich_coupling": {"hole": 3.6, "electron": 1.9}, "frohlich_binding_meV": {"hole": 101, "electron": 52}, "frohlich_mass_m_e": {"hole": 1.9, "electron": 0.51}, "mean_electronic_permittivity": 4.8, "mean_static_permittivity": 10.8, "mean_polar_phonon_meV": 28, "mean_phonon_meV": 22, "rms_displacement_along_one_axis_pm": {"S": {"0 K": 5.6, "300 K": 11.9}, "Sr": {"0 K": 5.0, "300 K": 14.0}, "Sn": {"0 K": 3.9, "300 K": 10.3}}, "volume_change_in_a_learned_potential_percent": {"0 K": 0.56, "300 K": 2.07}, "axes_change_at_300_K_in_a_learned_potential_percent": {"a": 1.01, "b": 0.8, "c": 0.26}}, "structure": {"cell": {"a": 9.981, "b": 10.312, "c": 7.269}, "sites": [["Sr", "4a", 0, 0, 0], ["Sr", "4b", 0.25, 0.1912, 0.4607], ["Sn", "4b", 0.25, 0.2773, 0.9725], ["S", "4b", 0.25, 0.0701, 0.8145], ["S", "4b", 0.25, 0.4396, 0.7378], ["S", "8c", 0.0546, 0.2742, 0.1646]], "relaxed_in": "r²SCAN+rVV10", "starting_structure": "a measured one from the Crystallography Open Database"}, "ground_state": {"method": "r²SCAN+rVV10", "program": "our DFT code", "energy_above_hull_meV_per_atom": 20, "band_gap_eV": 3.03, "band_gap_with_spin_orbit_eV": 3.01, "magnetic_order": "none"}, "notes_on_the_results": {"notes": ["A second learned potential, PET-MAD, gives its own expansion, likewise of a structure that it relaxed, which moves the gap by −9 meV at 0 K and −32 meV at 300 K, with a slope of −0.097 meV/K.", "Halving that mesh moves the shifts at 0 and 300 K by 28 and 4 meV, and the slope by 0.12 meV/K.", "Another valley lies close to the valence edge, and may shift differently.", "In VASP's runs for the vibrations, the gap between the wave vectors of the ground state's edges is 3.10 eV before any shift."]}, "run_times": {"this_property": ["Our DFT code, r²SCAN single point (14 atoms, 32 k-points): 14 s on 4 vCPUs (AMD EPYC).", "Our DFT code, r²SCAN DFPT permittivity and Born charges with their ground state (14 atoms, 32 k-points, further k-points of its own for the field's response): 15 s on 16 vCPUs (AMD EPYC).", "The learned potential PET-OMAD, relaxation, and quasi-harmonic phonons in supercells (14-atom unit cell): 76 s on 4 vCPUs (Intel Xeon).", "Our DFT code, r²SCAN+rVV10 single point, 7 runs (14 atoms, 108 k-points): 23 to 26 s each on 4 vCPUs (AMD EPYC), summing to 2.9 min.", "Our DFT code, r²SCAN+rVV10 single point with band energies, 7 runs (14 atoms, 32 k-points, bands at 25 k-points): 8 to 12 s each on 16 vCPUs (AMD EPYC), summing to 69 s.", "The learned potential PET-MAD, relaxation, and quasi-harmonic phonons in supercells (14-atom unit cell): 1.8 min on 4 vCPUs (Intel Xeon).", "Our DFT code, r²SCAN+rVV10 single point with band energies, 3 runs (14 atoms, 32 k-points): from 13 s to 46 s (both of those: bands at 4 k-points) on 4 vCPUs, summing to 91 s."]}}